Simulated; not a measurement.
{"formula": "CaAuIn2", "space_group": "Cmcm", "property": "Seebeck coefficient against doping and temperature", "of": {"carriers": "electrons"}, "method": {"name": "Boltzmann equation at a constant relaxation time, on r²SCAN's bands with spin–orbit coupling", "program": "The DFT code and BoltzTraP2 26.3.1", "known_error": "In our tests on six undoped semimetals at 300 K, it had the wrong sign in four, and missed the measured coefficients by 9 to 177 μV/K. In later tests with the DFT code on ScAs and WSi₂, whose bands overlap by over 1 eV, it had the right signs, and missed their small coefficients by up to 7 μV/K. Our only test on a doped crystal whose bands overlap by over 0.1 eV in r²SCAN was Cu₃SbSe₄, which is really a semiconductor, and there it missed measured coefficients by up to 340 μV/K."}, "notes": ["Each mass is that of one parabolic band with as many electrons and the same conductivity or Seebeck coefficient. Those are of the electrons alone, and count the undoped crystal's own among them. The Seebeck mass is null where no such band was found.", "The values without an axis are for grains of all orientations side by side.", "While one sign of carrier conducts, the coefficient depends on how the relaxation time changes with energy, and not on its length. The second set of values has scattering in proportion to the density of states, which in doped crystals missed measurements by more, nearly always falling short, and sometimes had the wrong sign. Among undoped semimetals it had the measured sign in CoSi, NbP, NbAs, TaAs and ScAs, but on r²SCAN's bands not in Fe₂VAl.", "Doping only moves the Fermi level in the static crystal's bands, which is crude at 10²¹ per cm³. Phonon drag and polarons are left out, and whether the crystal can be so doped or so heated isn't calculated."], "caution": "Some of these results are doubtful; see the notes after them.", "values": {"seebeck_coefficient_microvolt_per_K": null}, "structure": {"cell": {"a": 4.581, "b": 10.864, "c": 7.6}, "sites": [["Ca", "4c", 0, 0.0749, 0.25], ["Au", "4c", 0, 0.7888, 0.25], ["In", "8f", 0, 0.3645, 0.0509]], "relaxed_in": "r²SCAN", "starting_structure": "a measured one from the Crystallography Open Database"}, "ground_state": {"method": "r²SCAN", "program": "dft", "energy_above_hull_meV_per_atom": 0, "magnetic_order": "none"}, "notes_on_the_results": {"notes": ["The interpolation misses further points by about 21 meV and puts a band edge 58 meV beyond every calculated level, which is more than our check allows. So the figures are only a guide, and aren't counted as this crystal's values.", "The undoped crystal's own electrons and holes change the coefficient by 10 μV/K or more up to 10²¹ per cm³ at 300 K, up to 10²¹ at 600 K and up to 10²¹ at 900 K, and the second set's often at heavier doping and lower temperature too. Those values, of which some even have their sign reversed, hang on the overlap, and on giving electrons and holes the same relaxation time. r²SCAN can close a real gap.", "The bands have an overlap of 2.58 eV, against an overlap of 2.53 eV without spin–orbit coupling. A narrow gap or an overlap can change much with the method, and these results with it.", "Within 0.3 eV of their bottom, the conduction bands have minima at a point near k = (0.36, 0, 0) (2 valleys), at a point near k = (0.33, 0.17, 0.5) (4 valleys, 0.26 eV higher) and at the zone-boundary point k = (0.5, 0.5, 0.5) (2 valleys, 0.30 eV higher). Here k is in the reciprocal axes of the conventional cell. Valleys with a barrier of under 15 meV between them count as one.", "BoltzTraP2 interpolated the bands from 806 k-points that symmetry leaves distinct, and misses further points in and around the overlap by about 21 meV.", "If the real crystal has a gap, even HSE06 may leave it too narrow or closed, since the structure was relaxed without one, which can move the bonds that set it.", "The undoped values hang on the overlap, and the coefficient above all on the assumption that electrons and holes have the same relaxation time. At 600 and 900 K the two sets disagree even in its sign, so the bands alone don't settle it.", "The highest power factor is sought among the dopings of 10¹⁷ to 10²¹ per cm³ that give the coefficient the carriers' own sign, and leave the Fermi level within 0.5 eV of the overlap. At 900 K there is no such doping. At 300 and 600 K its coefficient is under 100 μV/K in size, so the carriers' own conduction of heat would leave a poor thermoelectric."]}, "run_times": {"this_property": ["r²SCAN+SOC single point with band energies, 4 runs (8 atoms, 288 k-points): from 25 s (bands at 52 k-points) to 87 s (bands at 263 k-points) on 16 vCPUs (AMD EPYC), summing to 4.2 min.", "BoltzTraP2, band interpolation and Boltzmann transport (8 atoms, 12 bands, 806 irreducible k-points): 39 s on 4 vCPUs (AMD EPYC).", "BoltzTraP2, band interpolation and search for valleys (8 atoms, 12 bands, 806 irreducible k-points): 28 s on 4 vCPUs (AMD EPYC).", "Together these used 72 vCPU-minutes."]}}